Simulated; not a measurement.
{"formula": "Rb2TlAs", "space_group": "P2_1/m", "property": "Bader charges", "method": {"name": "r²SCAN+rVV10, with Bader's analysis of the density", "program": "our DFT code", "known_error": "In our tests on over 100 crystals, our DFT code's and VASP's mean charges of an element differed by 0.01 e in the median, and by about 0.3 e at most, in perchlorates, where our DFT code's match a calculation with all the electrons."}, "notes": ["A Bader charge is not an oxidation state: in a salt it's usually smaller, and in an alloy it also counts how the atoms share the space.", "Our own script averages the atoms' charges, and gives any maximum of the density on a bond between two like atoms of a non-metal or metalloid to those atoms.", "The values leave out spin–orbit coupling.", "The remaining notes are on the crystal's structure and ground state.", "Without spin–orbit coupling, a narrow gap in r²SCAN+rVV10 of a compound of Sb, Te, Hg or Tl can be too wide as well as too narrow."], "structure": {"cell": {"a": 7.217, "b": 4.426, "c": 10.203, "beta": 108.54}, "sites": [["Rb", "2e", 0.2031, 0.25, 0.4183], ["Rb", "2e", 0.7427, 0.25, 0.9331], ["Tl", "2e", 0.6478, 0.25, 0.2761], ["As", "2e", 0.1522, 0.25, 0.7831]], "relaxed_in": "r²SCAN+rVV10", "starting_structure": "a calculated one from the Alexandria database"}, "values": {"mean_charges_e": {"Rb": 0.72, "Tl": -0.18, "As": -1.25}, "mean_basin_volumes_Å3": {"Rb": 32.5, "Tl": 43.9, "As": 45.5}}, "ground_state": {"method": "r²SCAN+rVV10", "program": "our DFT code", "energy_above_hull_meV_per_atom": 0, "magnetic_order": "none"}, "run_times": {"this_property": ["Our DFT code, r²SCAN+rVV10 single point with Bader charges (8 atoms, 120 k-points): 36 s on 4 vCPUs (Intel Xeon)."]}}